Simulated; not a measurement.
{"formula": "CaGeSe2", "space_group": "P4/mmm", "property": "spin–orbit splittings at the band edges", "method": {"name": "r²SCAN with spin–orbit coupling", "program": "dft", "known_error": "In our tests on 11 semiconductors with no atom heavier than tellurium, r²SCAN's split-off energies were typically 5% under the measured ones (in Carrier and Wei, arXiv:cond-mat/0403409), while its gaps are usually too narrow, and its spin splittings have had only one test against measurement (Sakano et al., arXiv:1205.3005)."}, "notes": ["The bands, and so the gap, were made self-consistent with spin–orbit coupling, with no atom moved.", "The crystal has an inversion, which with time reversal keeps every level twofold, so no band's spins are split."], "caution": "The crystal's structure or ground state is in some doubt; see the notes after the results.", "values": {"r²SCAN_gap_without_the_coupling_eV": 0.58, "r²SCAN_gap_with_the_coupling_eV": 0.53, "valence_top_at": "R", "conduction_bottom_at": "R", "valence_spin_splitting_meV": 0, "valence_spin_splitting_coefficient_α_eV_Å": 0, "conduction_spin_splitting_meV": 0, "conduction_spin_splitting_coefficient_α_eV_Å": 0}, "structure": {"cell": {"a": 4.097, "c": 5.806}, "sites": [["Ca", "1a", 0, 0, 0], ["Ge", "1d", 0.5, 0.5, 0.5], ["Se", "1b", 0, 0, 0.5], ["Se", "1c", 0.5, 0.5, 0]], "relaxed_in": "r²SCAN", "starting_structure": "a calculated one from the Open Quantum Materials Database"}, "ground_state": {"method": "r²SCAN", "program": "dft", "energy_above_hull_meV_per_atom": 81, "magnetic_order": "none"}, "notes_on_the_results": {"notes": ["Without the coupling, neither edge is a threefold level that lies clear of the other bands, so no split-off energy is given.", "The remaining notes are on the crystal's structure and ground state.", "Another structure of this formula, one from Alexandria in space group Pm, lies 42 meV per atom below the crystal.", "At its size, the gap in r²SCAN is typically 20 to 40% too narrow, by our tests, and can be under half the real one."]}, "run_times": {"this_property": ["r²SCAN+SOC single point with band energies (4 atoms, 96 k-points, with a search for the band edges over many further k-points): 6 s on 16 vCPUs (AMD EPYC)."]}}